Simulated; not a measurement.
{"material": "amorphous SiO₂/largely crystalline HfO₂ with an oxide layer of 50% Al and 50% Tc", "family": "dipole layers between amorphous silica and largely crystalline hafnia", "design": {"dopant": "Tc", "codopant": "Al", "share": 50}, "added_cations_1e14_per_cm2": {"Al": 3.63, "Tc": 3.63}, "method": "Learned potentials made this structure. NEP89 quenched the two films, and PET-MAD relaxed them, and then, with every mass set to 25 u, melted the middle of the stack at 5000 K, held it at 3200 K for 4.5 ps, cooled it to 1400 K in 9 ps and then to 100 K, and relaxed it. r²SCAN at 500 eV (PAW, Γ point, dipole correction) then relaxed it for up to 12 steps, towards 0.12 eV/Å. Atoms tagged 0 stayed where the potentials put them, and those tagged 2 moved as one body. The undoped stacks' and crystalline oxides' values were calculated beforehand in the DFT code, with the same PAW files. A threshold shift is the vacuum step of a blank, which is the same stack with a layer of HfO₂, less this stack's. In trials with Tc alone, no chain of bonds joined the silica to the hafnia in 8 of 11 cells. The shift of such a cell is that of two separate faces with the oxide between them, and not of a bonded gate stack.", "check_against_measurements": {"summary": "This method missed its check against measured shifts twice. At first, against the stack with no layer, only three of La, Al, Y, Mg and Sc had the right sign, where four were asked. The blank was brought in after that, and Ti, Ta, Sr and three lanthanides were tried, the last with Y standing in for them in the melt. Differences between layers were then 0.32 V off (root mean square), where 0.25 was allowed and predicting no change gives 0.44. Against the blank, ten of the 11 shifts were too negative, and two of the three measured as positive weren't reproduced. The most negative shift was about twice the largest reported for it, and for the four new elements with negative measured shifts, differences were no better than predicting none. So the check supports a large change's direction, and not its size. Most measured doses are unknown, and two values are inferred from abstracts. The other elements, and the gap, thickness and energy, are unchecked.", "properties": {"threshold shift": {"bar": "missed, with differences between layers 0.32 V off, where 0.25 was allowed and predicting no change gives 0.44, and two of three measured positive shifts not reproduced", "least_change_taken_as_resolved": "0.75 V"}}}, "limits": "There is no silicon channel, gate metal or fixed charge, and the layer was put at the interface by hand. The potentials have no explicit long-range electrostatics. PET-MAD's energies favour large dipoles more than r²SCAN's do, so it probably exaggerates differences between layers. The slab's free faces can set its gap. The melt's height is fixed by an assumed volume for each oxide, which the added thickness mostly repeats.", "zero_of_the_shifts": "The blank only adds HfO₂ to HfO₂, which should shift nothing, yet its vacuum step lies 0.26 ± 0.05 V from that of the stack with no layer, for an unknown cause. So the zero of these shifts is unsure by about that much, and those from the blank were mostly more negative than the measured ones.", "failed": "Only 94 of the 128 cells gave a value, which is too few for a fair mean. Left out: 34 because the gap was under 0.2 eV.", "run_times": ["melt and quench of 2 cells with the learned potential PET-MAD, 64 runs (172 atoms): 3,551 to 6,414 s each on 4 vCPUs (AMD EPYC, Intel Xeon).", "r²SCAN relaxation, 128 runs (172 atoms): 168 to 1,793 s each on 16 vCPUs (AMD EPYC, Intel Xeon).", "HSE06 single point, 2 runs (172 atoms): 1,101 to 1,253 s each on 16 vCPUs (AMD EPYC, Intel Xeon)."]}